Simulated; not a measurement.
{"formula": "LaAlO3", "space_group": "P2_1/c", "property": "orbital make-up of the electronic states", "method": {"name": "r²SCAN, with Löwdin's projections of the states", "program": "our DFT code", "known_error": "In our tests on 61 crystals, our DFT code and VASP agreed within 0.05 eV on a centre and 1 point on a share nine times in ten, but another choice of orbitals often changes a share by 10 to 60% of itself, and typically moves a centre by 0.1 eV, or by 0.3 for an early metal's d and 0.7 for a metal's p."}, "notes": ["Our DFT code projects the states on free atoms' orbitals, made orthogonal by Löwdin's method, and our own script averages over energy, so counts and shares are approximate.", "A shell's centre is the mean energy of the middle 80% of its filled states, over all its element's atoms, and its marks are the means around their 10% and 90% points. Its count includes its share of the bonds, so a formally empty shell has one too.", "What a shell has below the lowest energy that is counted, as in the 2s bands of N, O and F, is left out, so its count can be short.", "Energies are from the valence-band top, and states are counted down to −12 eV. A shell may have gaps between its marks, so its centre is a mean and needn't be a level. Weight in a distant band can pull a mark far out, and the centre too.", "The shares of the highest filled and the lowest empty state are means over any states that are degenerate with them. Those within 0.3 eV can differ, since a flatter band nearby can outweigh that state.", "The d shell of La is wide enough to take in part of the neighbours' states, so its weight in the filled states can be too high.", "The f shell of La is empty in the free atom, so its count is mixed in from other states, and its weight in the filled states depends much on the projection.", "r²SCAN puts the empty f levels of La too low, so their share of the lowest empty states can be too high.", "The remaining notes are on the crystal's structure and ground state.", "The gap in r²SCAN is typically 20 to 30% too narrow, by our tests."], "caution": "Some of these results are doubtful; see the notes after them.", "structure": {"cell": {"a": 7.294, "b": 7.887, "c": 16.102, "beta": 96.94}, "sites": [["La", "4e", 0.0293, 0.1257, 0.2566], ["La", "4e", 0.2644, 0.1277, 0.5925], ["La", "4e", 0.2699, 0.6272, 0.5977], ["Al", "4e", 0.2309, 0.1521, 0.9056], ["Al", "4e", 0.2352, 0.5935, 0.9058], ["Al", "4e", 0.4437, 0.627, 0.2972], ["O", "4e", 0.0189, 0.1062, 0.8432], ["O", "4e", 0.0209, 0.644, 0.8464], ["O", "4e", 0.2281, 0.1147, 0.0117], ["O", "4e", 0.2402, 0.631, 0.0127], ["O", "4e", 0.2459, 0.127, 0.3939], ["O", "4e", 0.2914, 0.6246, 0.2037], ["O", "4e", 0.3127, 0.1278, 0.1969], ["O", "4e", 0.4086, 0.0525, 0.8599], ["O", "4e", 0.4133, 0.6912, 0.8596]], "relaxed_in": "r²SCAN", "starting_structure": "a calculated one from the Materials Project"}, "values": {"filled_shells": {"La 5d": {"electrons_per_atom": 1.1, "centre_eV": -1.92, "lower_mark_eV": -3.3, "upper_mark_eV": -0.7}, "La 4f": {"electrons_per_atom": 0.2, "centre_eV": -1.03, "lower_mark_eV": -2.7, "upper_mark_eV": -0.2}, "Al 3p": {"electrons_per_atom": 0.7, "centre_eV": -2.51, "lower_mark_eV": -3.6, "upper_mark_eV": -1.2}, "O 2p": {"electrons_per_atom": 5.0, "centre_eV": -1.52, "lower_mark_eV": -3.5, "upper_mark_eV": -0.3}}, "shares_within_0.3_eV_of_the_valence_band_top_percent": {"O 2p": 93, "La 4f": 2, "La 5d": 2, "the rest": 3}, "shares_within_0.3_eV_of_the_conduction_band_bottom_percent": {"La 4f": 21, "La 5d": 5, "O 2p": 5, "Al 3p": 4, "the rest": 65}, "shares_of_the_highest_filled_state_percent": {"O 2p": 94, "La 5d": 2, "La 4f": 1, "the rest": 3}, "shares_of_the_lowest_empty_state_percent": {"La 4f": 14, "La 5d": 5, "O 2p": 3, "Al 3p": 2, "the rest": 76}}, "ground_state": {"method": "r²SCAN", "program": "our DFT code", "energy_above_hull_meV_per_atom": 101, "magnetic_order": "none"}, "notes_on_the_results": {"notes": ["The rest of the states lies in shells that aren't named, such as most elements' outer s, or in no orbital, as between the atoms. At the conduction-band bottom it is so large that the named shells are a poor description. Most metals' empty p shells aren't projected on, so their neighbours' counts and shares take in part of that weight.", "The remaining notes are on the crystal's structure and ground state.", "The crystal lies 101 meV per atom above another structure of this formula, a measured one (COD 1521190) in space group R-3c."]}, "run_times": {"this_property": ["Our DFT code, r²SCAN single point with density of states (60 atoms, 48 k-points, 224-point k-mesh for the density of states): 8.0 min on 16 vCPUs (Intel Xeon)."]}}